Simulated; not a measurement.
{"film": "amorphous In–Ga oxide (In:Ga = 1:5)", "defect": "one added H", "method": "Plane-wave PAW DFT in VASP 6.6.1, with the potentials In_d, Ga_d_GW, Zn, O and H, at 450 eV, in a periodic amorphous cell of about 72 metal atoms, made self-consistent at the one k-point (¼, ¼, ¼). Each run begins with a rough one in PBEsol, which in a charged cell gives a BRMIX warning, as it starts from neutral atoms. Every run is a single point at a structure that r²SCAN relaxed in our DFT code, in a cell that a learned potential had quenched. A defect's structure is a minimum from a search about one site. It needn't be the lowest there, nor its charge the stable one. The cell has one defect for about 100 O, and a uniform background cancels any charge. Its O are matched to the perfect film's by the least movement, which also names any vacant site, and a distance from the defect is from the nearest of that site and its H. r²SCAN and LAK are meta-GGAs, and HSE06 is a screened hybrid. A quadrupole coupling, as NMR sees it, is C_Q = eQV_zz/h, where V_zz is the largest principal value in size of the electric field gradient at the nucleus, with the atoms at rest and no spin. η is that tensor's asymmetry, from 0 to 1, and near 1 the sign of C_Q means little. Q is 2.85783 for ²H, −25.58 for ¹⁷O, 772 for ¹¹⁵In, 107 for ⁷¹Ga and 122 for ⁶⁷Zn, in mb (Pyykkö, Mol. Phys. 116, 1328, 2018), the last good to 8%. The cores are frozen, so their polarisation is left out. The atoms described are any H, any hydroxyl's O, the nearest metal to any H on metal and, where electrons are trapped, the nearby metal or pair of metals whose spheres gain most s electrons in r²SCAN. Beside an H, those must also match the metals that hold the electrons in our DFT code. If that leaves no O or no metal, the most changed one is added, which is that within 4 Å whose 1s level the defect moves most, up or down. In, Ga and Zn count as bonded to O within 2.65, 2.35 and 2.5 Å, and to H within 2.45, 2.2 and 2.25, and H to O within 1.3. Sites with no such form, which can be most of them, give no value. Two sites that lead to one form count once, and a quantity is over those that have it in all its methods.", "film's_making": "The film is modelled by 8 cubic, periodic and stoichiometric cells of 180 atoms, with no surface and no hydrogen of their own. A learned potential cooled each from a melt, at 10 K/ps from 1,900 to 700 K, at no pressure. r²SCAN relaxed the cells to zero pressure, though a cube keeps a shear stress of about 1 GPa, and aged them: it put a vacancy (neutral, and +2) or a proton at each O, or a hydride beside each metal atom, relaxed, undid that and relaxed again, and kept any form that was over 0.04 eV lower with no O–O or metal–metal bond. A wider search can still find lower ones. A sputtered or ALD film isn't made so, and its structure may differ.", "known_errors": "Against PySCF's r²SCAN with all electrons in 11 small molecules, the gradients at In, Ga and Zn were on average 10 to 12% too small with the usual potentials, and 2 to 4% with semicore ones, which free the next s and p shells. With either they were about 4% too small at O, and 3% too large at H. In four cells of amorphous InGaZnO₄, semicore potentials raised In's by 10%, Ga's by 9% and Zn's by 4%. No value here is corrected for that. In five defects' cells with the usual potentials, a cutoff of 600 eV or four k-points moved an element's in r²SCAN by under 1% on average. No larger cell was tried, and no second code has repeated a film.", "lab_check": "Against seven measured couplings of Zn, Ga and O in crystalline oxides and hydroxides, r²SCAN's median miss was 20%, which misses our bar of 15%, LAK's 20% and HSE06's 18%. r²SCAN's were 20 to 26% too small at three Ga, 43% at the one Zn, and up to 17% too large at three O. With semicore potentials, which we tried afterwards, its median miss was 18%. We found none at In or H, or in a film.", "summary_of": "Quadrupole couplings", "density_g/cm³": 5.5, "cells": 8, "the size of ²H's C_Q at a hydroxyl's H at charge +1, in MHz": {"values": 32, "how_many_of_those_are_of_a_form_that": {"leaves a lasting rearrangement of the film": 8, "lies over another that a wider search found at its site": 2}, "mean": {"r²SCAN": 0.225, "LAK": 0.223, "HSE06": 0.226}, "standard_deviation": {"r²SCAN": 0.048, "LAK": 0.05, "HSE06": 0.049}, "least": {"r²SCAN": 0.117, "LAK": 0.111, "HSE06": 0.116}, "most": {"r²SCAN": 0.291, "LAK": 0.291, "HSE06": 0.292}, "mean_by_the_atom's_neighbours,_or_for_a_hydroxyl's_H_by_its_O's": {"Ga2 (14 values)": {"r²SCAN": 0.229, "LAK": 0.228, "HSE06": 0.23}, "In2Ga (5 values)": {"r²SCAN": 0.254, "LAK": 0.253, "HSE06": 0.255}, "InGa (9 values)": {"r²SCAN": 0.207, "LAK": 0.205, "HSE06": 0.208}, "InGa2 (4 values)": {"r²SCAN": 0.213, "LAK": 0.211, "HSE06": 0.213}}}, "the size of ²H's C_Q at a hydroxyl's H at charge −1 (with two electrons trapped on metals), in MHz": {"values": 33, "how_many_of_those_are_of_a_form_that": {"is of a sort that in HSE06 is almost never as stable as charge +1, except in Ga-rich films with no In": 33, "leaves a lasting rearrangement of the film": 17, "lies over another that a wider search found at its site": 5, "relaxes to another structure in HSE06": 3, "is shallow in r²SCAN, and may ionise in a larger cell": 2}, "mean": {"r²SCAN": 0.248, "LAK": 0.247, "HSE06": 0.249}, "standard_deviation": {"r²SCAN": 0.04, "LAK": 0.041, "HSE06": 0.041}, "least": {"r²SCAN": 0.153, "LAK": 0.15, "HSE06": 0.153}, "most": {"r²SCAN": 0.309, "LAK": 0.31, "HSE06": 0.31}, "mean_by_the_atom's_neighbours,_or_for_a_hydroxyl's_H_by_its_O's": {"Ga2 (11 values)": {"r²SCAN": 0.239, "LAK": 0.238, "HSE06": 0.24}, "Ga3 (4 values)": {"r²SCAN": 0.268, "LAK": 0.267, "HSE06": 0.27}, "InGa (12 values)": {"r²SCAN": 0.245, "LAK": 0.243, "HSE06": 0.246}, "InGa2 (3 values)": {"r²SCAN": 0.282, "LAK": 0.283, "HSE06": 0.284}}}, "the size of ²H's C_Q at an H on metal at charge −1, in MHz": {"values": 32, "how_many_of_those_are_of_a_form_that": {"is of a sort that usually isn't the lowest at this charge": 32, "leaves a lasting rearrangement of the film": 7, "lies over another that a wider search found at its site": 1}, "mean": {"r²SCAN": 0.07, "LAK": 0.073, "HSE06": 0.071}, "standard_deviation": {"r²SCAN": 0.015, "LAK": 0.016, "HSE06": 0.015}, "least": {"r²SCAN": 0.037, "LAK": 0.039, "HSE06": 0.04}, "most": {"r²SCAN": 0.093, "LAK": 0.097, "HSE06": 0.093}, "mean_by_the_atom's_neighbours,_or_for_a_hydroxyl's_H_by_its_O's": {"Ga (14 values)": {"r²SCAN": 0.078, "LAK": 0.081, "HSE06": 0.079}, "Ga2 (6 values)": {"r²SCAN": 0.062, "LAK": 0.064, "HSE06": 0.063}, "InGa (9 values)": {"r²SCAN": 0.067, "LAK": 0.07, "HSE06": 0.068}}}, "the size of ¹¹⁵In's C_Q at a metal with a share of the trapped electrons at charge −1 (with two electrons trapped on metals), in MHz": {"values": 23, "how_many_of_those_are_of_a_form_that": {"is of a sort that in HSE06 is almost never as stable as charge +1, except in Ga-rich films with no In": 23, "leaves a lasting rearrangement of the film": 12, "lies over another that a wider search found at its site": 4, "is shallow in r²SCAN, and may ionise in a larger cell": 1}, "mean": {"r²SCAN": 329, "LAK": 337, "HSE06": 348}, "standard_deviation": {"r²SCAN": 69, "LAK": 68, "HSE06": 72}, "least": {"r²SCAN": 185, "LAK": 189, "HSE06": 194}, "most": {"r²SCAN": 477, "LAK": 488, "HSE06": 506}, "mean_by_the_atom's_neighbours,_or_for_a_hydroxyl's_H_by_its_O's": {"3 O (3 values)": {"r²SCAN": 333, "LAK": 343, "HSE06": 353}, "4 O (16 values)": {"r²SCAN": 342, "LAK": 350, "HSE06": 363}, "5 O (4 values)": {"r²SCAN": 271, "LAK": 279, "HSE06": 288}}}, "the size of ¹¹⁵In's C_Q at the most changed metal within 4 Å at charge +1, in MHz": {"values": 8, "how_many_of_those_are_of_a_form_that": {"leaves a lasting rearrangement of the film": 3}, "mean": {"r²SCAN": 247, "LAK": 245, "HSE06": 259}, "standard_deviation": {"r²SCAN": 55, "LAK": 55, "HSE06": 59}, "least": {"r²SCAN": 188, "LAK": 188, "HSE06": 197}, "most": {"r²SCAN": 357, "LAK": 355, "HSE06": 377}, "mean_by_the_atom's_neighbours,_or_for_a_hydroxyl's_H_by_its_O's": {"5 O (3 values)": {"r²SCAN": 225, "LAK": 223, "HSE06": 236}, "6 O (5 values)": {"r²SCAN": 260, "LAK": 258, "HSE06": 273}}}, "the size of ¹⁷O's C_Q at a hydroxyl's O at charge +1, in MHz": {"values": 32, "how_many_of_those_are_of_a_form_that": {"leaves a lasting rearrangement of the film": 8, "lies over another that a wider search found at its site": 2}, "mean": {"r²SCAN": 5.97, "LAK": 5.98, "HSE06": 6.06}, "standard_deviation": {"r²SCAN": 1.13, "LAK": 1.03, "HSE06": 1.17}, "least": {"r²SCAN": 3.17, "LAK": 3.28, "HSE06": 3.21}, "most": {"r²SCAN": 8.18, "LAK": 7.94, "HSE06": 8.31}, "mean_by_the_atom's_neighbours,_or_for_a_hydroxyl's_H_by_its_O's": {"Ga2 (14 values)": {"r²SCAN": 6.65, "LAK": 6.53, "HSE06": 6.77}, "In2Ga (5 values)": {"r²SCAN": 5.63, "LAK": 5.88, "HSE06": 5.62}, "InGa (9 values)": {"r²SCAN": 5.75, "LAK": 5.7, "HSE06": 5.88}, "InGa2 (4 values)": {"r²SCAN": 4.52, "LAK": 4.77, "HSE06": 4.54}}}, "the size of ¹⁷O's C_Q at a hydroxyl's O at charge −1 (with two electrons trapped on metals), in MHz": {"values": 33, "how_many_of_those_are_of_a_form_that": {"is of a sort that in HSE06 is almost never as stable as charge +1, except in Ga-rich films with no In": 33, "leaves a lasting rearrangement of the film": 17, "lies over another that a wider search found at its site": 5, "relaxes to another structure in HSE06": 3, "is shallow in r²SCAN, and may ionise in a larger cell": 2}, "mean": {"r²SCAN": 6.08, "LAK": 6.17, "HSE06": 6.15}, "standard_deviation": {"r²SCAN": 0.83, "LAK": 0.79, "HSE06": 0.84}, "least": {"r²SCAN": 3.97, "LAK": 4.32, "HSE06": 3.92}, "most": {"r²SCAN": 7.33, "LAK": 7.52, "HSE06": 7.33}, "mean_by_the_atom's_neighbours,_or_for_a_hydroxyl's_H_by_its_O's": {"Ga2 (11 values)": {"r²SCAN": 6.17, "LAK": 6.19, "HSE06": 6.26}, "Ga3 (4 values)": {"r²SCAN": 5.75, "LAK": 6.03, "HSE06": 5.76}, "InGa (12 values)": {"r²SCAN": 6.27, "LAK": 6.29, "HSE06": 6.37}, "InGa2 (3 values)": {"r²SCAN": 6.34, "LAK": 6.66, "HSE06": 6.33}}}, "the size of ¹⁷O's C_Q at the most changed O within 4 Å at charge −1, in MHz": {"values": 32, "how_many_of_those_are_of_a_form_that": {"is of a sort that usually isn't the lowest at this charge": 32, "leaves a lasting rearrangement of the film": 7, "lies over another that a wider search found at its site": 1}, "mean": {"r²SCAN": 5.04, "LAK": 4.75, "HSE06": 5.21}, "standard_deviation": {"r²SCAN": 1.19, "LAK": 1.11, "HSE06": 1.22}, "least": {"r²SCAN": 2.29, "LAK": 2.18, "HSE06": 2.36}, "most": {"r²SCAN": 6.78, "LAK": 6.39, "HSE06": 6.96}, "mean_by_the_atom's_neighbours,_or_for_a_hydroxyl's_H_by_its_O's": {"Ga3 (14 values)": {"r²SCAN": 5.44, "LAK": 5.13, "HSE06": 5.6}, "In2Ga (3 values)": {"r²SCAN": 4.88, "LAK": 4.58, "HSE06": 5.09}, "InGa2 (8 values)": {"r²SCAN": 5.66, "LAK": 5.32, "HSE06": 5.85}, "InGa3 (5 values)": {"r²SCAN": 2.87, "LAK": 2.73, "HSE06": 2.95}}}, "the size of ⁷¹Ga's C_Q at a metal with a share of the trapped electrons at charge −1 (with two electrons trapped on metals), in MHz": {"values": 35, "how_many_of_those_are_of_a_form_that": {"is of a sort that in HSE06 is almost never as stable as charge +1, except in Ga-rich films with no In": 35, "leaves a lasting rearrangement of the film": 20, "lies over another that a wider search found at its site": 4, "relaxes to another structure in HSE06": 5, "is shallow in r²SCAN, and may ionise in a larger cell": 1}, "mean": {"r²SCAN": 23.8, "LAK": 25.0, "HSE06": 24.9}, "standard_deviation": {"r²SCAN": 6.4, "LAK": 6.5, "HSE06": 6.5}, "least": {"r²SCAN": 12.1, "LAK": 13.2, "HSE06": 13.1}, "most": {"r²SCAN": 39.4, "LAK": 40.2, "HSE06": 40.3}, "mean_by_the_atom's_neighbours,_or_for_a_hydroxyl's_H_by_its_O's": {"3 O (32 values)": {"r²SCAN": 23.9, "LAK": 25.1, "HSE06": 25.0}, "4 O (3 values)": {"r²SCAN": 22.6, "LAK": 24.1, "HSE06": 23.7}}}, "the size of ⁷¹Ga's C_Q at the most changed metal within 4 Å at charge +1, in MHz": {"values": 24, "how_many_of_those_are_of_a_form_that": {"leaves a lasting rearrangement of the film": 5, "lies over another that a wider search found at its site": 2}, "mean": {"r²SCAN": 18.9, "LAK": 19.1, "HSE06": 19.7}, "standard_deviation": {"r²SCAN": 6.7, "LAK": 6.8, "HSE06": 6.9}, "least": {"r²SCAN": 3.4, "LAK": 3.4, "HSE06": 3.6}, "most": {"r²SCAN": 30.9, "LAK": 31.0, "HSE06": 31.9}, "mean_by_the_atom's_neighbours,_or_for_a_hydroxyl's_H_by_its_O's": {"4 O (16 values)": {"r²SCAN": 18.8, "LAK": 18.9, "HSE06": 19.6}, "5 O (6 values)": {"r²SCAN": 16.8, "LAK": 17.0, "HSE06": 17.4}}}, "the size of ⁷¹Ga's C_Q at the nearest metal to an H on metal at charge −1, in MHz": {"values": 29, "how_many_of_those_are_of_a_form_that": {"is of a sort that usually isn't the lowest at this charge": 29, "leaves a lasting rearrangement of the film": 5, "lies over another that a wider search found at its site": 1}, "mean": {"r²SCAN": 22.8, "LAK": 22.9, "HSE06": 23.4}, "standard_deviation": {"r²SCAN": 9.7, "LAK": 9.8, "HSE06": 9.9}, "least": {"r²SCAN": 6.3, "LAK": 6.3, "HSE06": 6.7}, "most": {"r²SCAN": 35.9, "LAK": 36.2, "HSE06": 36.8}, "mean_by_the_atom's_neighbours,_or_for_a_hydroxyl's_H_by_its_O's": {"3 O and 1 H (14 values)": {"r²SCAN": 25.6, "LAK": 25.6, "HSE06": 26.1}, "4 O and 1 H (11 values)": {"r²SCAN": 21.8, "LAK": 21.9, "HSE06": 22.4}, "5 O and 1 H (4 values)": {"r²SCAN": 16.3, "LAK": 16.4, "HSE06": 16.9}}}}